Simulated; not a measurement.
{"formula": "Sc2Pt4GaGe", "space_group": "Amm2", "property": "Bader charges", "method": {"name": "r²SCAN, with Bader's analysis of the density", "program": "our DFT code", "known_error": "In our tests on over 100 crystals, our DFT code's and VASP's mean charges of an element differed by 0.01 e in the median, and by about 0.3 e at most, in perchlorates, where our DFT code's match a calculation with all the electrons."}, "notes": ["A Bader charge is not an oxidation state: in a salt it's usually smaller, and in an alloy it also counts how the atoms share the space.", "Our own script averages the atoms' charges, and gives any maximum of the density on a bond between two like atoms of a non-metal or metalloid to those atoms.", "Electrons between the atoms, as in an electride, count as an atom's unless the density has a maximum there.", "The values leave out spin–orbit coupling."], "values": {"mean_charges_e": {"Sc": 1.71, "Pt": -1.06, "Ga": 0.5, "Ge": 0.33}, "mean_basin_volumes_Å3": {"Sc": 10.2, "Pt": 21.5, "Ga": 12.3, "Ge": 13.7}}, "structure": {"cell": {"a": 7.178, "b": 3.531, "c": 10.458}, "sites": [["Sc", "2a", 0, 0, 0], ["Sc", "2b", 0.5, 0, 0.0726], ["Pt", "4c", 0.2022, 0, 0.6658], ["Pt", "4c", 0.2994, 0, 0.4075], ["Ga", "2a", 0, 0, 0.2788], ["Ge", "2b", 0.5, 0, 0.7942]], "relaxed_in": "r²SCAN", "starting_structure": "a calculated one from the Open Quantum Materials Database"}, "ground_state": {"method": "r²SCAN", "program": "our DFT code", "energy_above_hull_meV_per_atom": 5, "magnetic_order": "none"}, "run_times": {"this_property": ["Our DFT code, r²SCAN single point with Bader charges (8 atoms, 750 k-points): 68 s on 4 vCPUs (AMD EPYC)."]}}